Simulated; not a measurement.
{"formula": "ScInSn2", "space_group": "P4/mmm", "property": "plasma frequency and Fermi velocity", "method": {"name": "r²SCAN", "program": "The DFT code and BoltzTraP2 26.3.1", "known_error": "In our tests on 28 metals, its plasma frequencies missed the measured ones by 13% in the median and were mostly too high, most of all in the magnets Fe and FeSn, at 1.7 and 2.6 times the measured."}, "notes": ["BoltzTraP2 interpolated the bands from 1248 irreducible k-points. The sums over the Fermi surface are at 300 K, without spin–orbit coupling. The plasma frequency is Drude's, unscreened. All electrons are taken to have one mean free path λ, which isn't calculated. Correlations that make electrons heavier are left out.", "The remaining notes are on the crystal's structure and ground state.", "r²SCAN puts grey tin, the reference for Sn, about 0.1 eV per atom too far below white tin, the metal (against the real difference in Mehl et al., arXiv:2010.07168). So a metal's formation energy can be about 0.1 eV too high for each Sn atom, as our fit to measured intermetallics also finds, with a wide scatter. That changes its energy above the hull only where elemental Sn is a competing phase."], "structure": {"cell": {"a": 3.996, "c": 6.15}, "sites": [["Sc", "1a", 0, 0, 0], ["In", "1b", 0, 0, 0.5], ["Sn", "2h", 0.5, 0.5, 0.2364]], "relaxed_in": "r²SCAN", "starting_structure": "a calculated one from the Alexandria database"}, "values": {"plasma_frequency_eV": 5.69, "rms_fermi_velocity_1e5_m_per_s": 7.5, "resistivity_times_mean_free_path_1e-16_ohm_m2": 12.2, "lowest_plasma_frequency_eV": 5.54, "highest_plasma_frequency_eV": 5.77, "resistivity_times_mean_free_path_along_best_axis_1e-16_ohm_m2": 12.0, "resistivity_times_mean_free_path_along_worst_axis_1e-16_ohm_m2": 12.5}, "ground_state": {"method": "r²SCAN", "program": "dft", "energy_above_hull_meV_per_atom": 110, "magnetic_order": "none"}, "notes_on_the_results": {"notes": ["The plasma frequency is 5.77 eV in the ab plane and 5.54 along c, with a root mean square of 5.69. On their own k-mesh, these sums have 0.54 states per eV and atom at the Fermi level.", "The resistivity times λ is 12.0 × 10⁻¹⁶ Ω m² in the ab plane and 12.5 along c, with a harmonic mean of 12.2."]}, "run_times": {"this_property": ["r²SCAN single point with band energies, 6 runs (4 atoms, 490 k-points): from 8 s (bands at 84 k-points) to 25 s (bands at 320 k-points) on 4 vCPUs (Intel Xeon), summing to 96 s.", "r²SCAN single point with band energies (4 atoms, 490 k-points, bands at 1,248 k-points): 17 s on 16 vCPUs (Intel Xeon).", "BoltzTraP2, band interpolation and Boltzmann transport, 4 runs (4 atoms, 5 bands): from 11 s (84 irreducible k-points) to 34 s (1,248 irreducible k-points) on 4 vCPUs (AMD EPYC), summing to 76 s.", "Together these used 16 vCPU-minutes."]}}